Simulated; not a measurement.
{"formula": "Eu3TiO6", "space_group": "Cmc2_1", "property": "Bader charges", "method": {"name": "r²SCAN, with Bader's analysis of the density", "program": "our DFT code", "known_error": "In our tests on over 100 crystals, our DFT code's and VASP's mean charges of an element differed by 0.01 e in the median, and by about 0.3 e at most, in perchlorates, where our DFT code's match a calculation with all the electrons."}, "notes": ["Sites are numbered by element in the order of the structure's list, and are given only where an element's atoms differ by 0.05 e or more.", "A Bader charge is not an oxidation state: in a salt it's usually smaller, and in an alloy it also counts how the atoms share the space.", "Our own script averages the atoms' charges, and gives any maximum of the density on a bond between two like atoms of a non-metal or metalloid to those atoms.", "Electrons between the atoms, as in an electride, count as an atom's unless the density has a maximum there.", "The remaining notes are on the crystal's structure and ground state.", "r²SCAN can make the volume of a compound of divalent Eu 5% too small. It also binds trivalent Eu too weakly, by about 0.6 eV for each Eu atom beyond its usual error, in our test against measurement.", "r²SCAN can choose the wrong magnetic order in a metal."], "caution": "The crystal's structure or ground state is in some doubt; see the notes after the results.", "values": {"mean_charges_e": {"Eu": 1.94, "Ti": 2.17, "O": -1.33}, "charges_of_unlike_sites_e": {"O1": -1.35, "O2": -1.31, "O3": -1.3, "O4": -1.36}, "mean_basin_volumes_Å3": {"Eu": 16.2, "Ti": 8.6, "O": 15.3}}, "structure": {"cell": {"a": 9.162, "b": 11.585, "c": 5.614}, "sites": [["Eu", "4a", 0, 0.101, 0], ["Eu", "8b", 0.1958, 0.3973, 0.032], ["Ti", "4a", 0, 0.3059, 0.5712], ["O", "4a", 0, 0.2885, 0.2439], ["O", "4a", 0, 0.4528, 0.6884], ["O", "8b", 0.151, 0.2403, 0.7293], ["O", "8b", 0.1598, 0.013, 0.268]], "relaxed_in": "r²SCAN", "starting_structure": "a guess, made by putting other elements into another crystal's structure, and relaxing or resizing it with learned potentials"}, "ground_state": {"method": "r²SCAN", "program": "our DFT code", "energy_above_hull_meV_per_atom": 0, "magnetic_order": "ferromagnetic", "kind_of_order_is_decided_in_this_method": false}, "notes_on_the_results": {"notes": ["The remaining notes are on the crystal's structure and ground state.", "Its Eu has a moment of about 6 μB, which marks it as trivalent, or nearly so. The real trivalent ion has no moment in its ground state, since its orbital moment, which is left out here, cancels its spin. r²SCAN also puts its one empty majority-spin 4f level at or just above the Fermi level, which closes any real gap or makes it far too narrow.", "The magnetic order is undecided, since the lowest states are too close to rank with confidence.", "r²SCAN puts europium's filled 4f states too high, which often closes a gap, and then makes its magnetic order unreliable. In that functional the crystal's electrons nearly fill whole bands, so the real one may well be a semiconductor."]}, "run_times": {"this_property": ["Our DFT code, r²SCAN single point with Bader charges (20 atoms, 288 k-points, spin-polarised): 3.7 min on 16 vCPUs (AMD EPYC)."]}}